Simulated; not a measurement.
{"formula": "Sr2PdAu3", "space_group": "Pmm2", "property": "relaxed structure and formation energy", "method": {"name": "r²SCAN", "program": "dft", "known_error": "On alloys and other crystals with few anions or none in our tests, it missed measured formation enthalpies by 0.05 eV per atom and volumes by 1.5% on average. Its competing phases and elements may have used any of our builds. Put on one zero, their energies agreed within 0.13 meV per atom in nine of ten, but about one magnetic run in fifty ended in another state."}, "notes": ["A learned potential took the relaxation's first steps, and DFT finished it. No distortion of lower symmetry was looked for, except any that an order of spins or orbitals brings, so the crystal may be unstable against one.", "The values with spin–orbit coupling rest on a further run, with no atom moved. All the others leave it out.", "The hull is built from a list of measured and predicted phases of these elements, in the same method. Most of those were relaxed by a learned potential and then loosely by DFT, which in a few left the potential's cell as it was.", "In our tests the cohesive energies of 22 transition metals missed by 0.4 eV per atom on average, and a compound carries its elements' errors in proportion.", "The states at the Fermi level are averaged over about 0.1 eV.", "A label such as Sr1 counts that element's sites, in the structure's order.", "The formation energy is relative to fcc Sr (ferromagnetic in r²SCAN, unlike the real metal; the moments lower that metal by about 8 meV per Sr atom), fcc Pd (ferromagnetic in r²SCAN, unlike the real metal; the moments lower that metal by about 10 meV per Pd atom) and fcc Au.", "Our list of phases has no other structure of this formula, so none was compared."], "structure": {"cell": {"a": 3.973, "b": 4.665, "c": 8.113}, "sites": [["Sr", "1a", 0, 0, 0], ["Sr", "1b", 0, 0.5, 0.4857], ["Pd", "1c", 0.5, 0, 0.3229], ["Au", "1c", 0.5, 0, 0.6512], ["Au", "1d", 0.5, 0.5, 0.1641], ["Au", "1d", 0.5, 0.5, 0.8269]], "relaxed_in": "r²SCAN", "before_relaxation": {"source": "a calculated one from the Alexandria database", "space_group": "Pmm2", "cell": {"a": 3.997, "b": 4.716, "c": 8.194}, "sites": [["Sr", "1a", 0, 0, 0], ["Sr", "1b", 0, 0.5, 0.4838], ["Pd", "1c", 0.5, 0, 0.3218], ["Au", "1c", 0.5, 0, 0.6506], ["Au", "1d", 0.5, 0.5, 0.1629], ["Au", "1d", 0.5, 0.5, 0.8261]]}}, "values": {"formation_energy_eV_per_atom": -0.735, "energy_above_hull_meV_per_atom": 25, "cohesive_energy_eV_per_atom": 3.73, "band_gap_eV": 0.0, "states_at_fermi_level_per_eV_per_atom": 0.35, "unenhanced_sommerfeld_coefficient_mJ_per_K2_per_mol_of_atoms": 0.81, "density_g_per_cm3": 9.64, "volume_Å3_per_atom": 25.06, "magnetic_order": "none", "formation_energy_with_spin_orbit_eV_per_atom": -0.727, "band_gap_with_spin_orbit_eV": 0.0, "states_at_fermi_level_with_spin_orbit_per_eV_per_atom": 0.36, "dimensions_of_bonding": 3, "is_polar": true, "nearest_neighbours_Å": {"Pd–Au": 2.66, "Au–Au": 2.73, "Sr–Au": 3.28, "Sr–Pd": 3.29}, "neighbours": {"Sr1": "2 Pd at 3.29 Å and 10 Au (4 at 3.34, 4 at 3.37 and 2 at 3.46 Å)", "Sr2": "8 Au (2 at 3.28, 4 at 3.35 and 2 at 3.41 Å) and 4 Pd at 3.34 Å", "Pd": "3 Au at 2.66 Å and 6 Sr (2 at 3.29 and 4 at 3.34 Å)", "Au1": "1 Pd at 2.66 Å, 2 Au at 2.73 Å and 6 Sr (4 at 3.35 and 2 at 3.46 Å)", "Au2": "2 Pd at 2.66 Å, 1 Au at 2.74 Å and 6 Sr (2 at 3.28 and 4 at 3.34 Å)", "Au3": "3 Au (2 at 2.73 and 1 at 2.74 Å) and 6 Sr (4 at 3.37 and 2 at 3.41 Å)"}, "shortest_distances_of_other_pairs_Å": {"Sr–Sr": 3.97, "Pd–Pd": 3.97}, "lowest_mixture_of_other_formulas": [{"formula": "SrAu2", "space_group": "Imma", "share_of_atoms": 0.75, "formation_energy_eV_per_atom": -0.793, "structure_is_from": "the Materials Project"}, {"formula": "SrPd2", "space_group": "Fd-3m", "share_of_atoms": 0.25, "formation_energy_eV_per_atom": -0.661, "structure_is_from": "the Materials Project"}], "energy_above_that_mixture_meV_per_atom": 25}, "notes_on_the_results": {"notes": ["The relaxed crystal is itself among the listed phases, one from Alexandria.", "No lower state came from starting with parallel or opposed spins."]}, "run_times": {"relaxation_and_ground_state": ["The learned potential PET-MAD, first guess at the structure, which DFT may not use (6 atoms): 13 s on 4 vCPUs (AMD EPYC).", "r²SCAN single point, 12 runs: from 10 s (6 atoms, 72 k-points, spin-polarised) to 58 s (12 atoms, 128 k-points, spin-polarised, light settings) on 4 vCPUs (AMD EPYC), summing to 6.1 min.", "r²SCAN relaxation (6 atoms, 252 k-points, 4 steps): 21 s on 4 vCPUs (AMD EPYC).", "r²SCAN relaxation (6 atoms, 576 k-points, 4 steps): 12 s on 16 vCPUs (AMD EPYC).", "r²SCAN single point with band energies (6 atoms, 280 k-points, bands at 270 k-points): 12 s on 16 vCPUs (AMD EPYC).", "r²SCAN single point with density of states (6 atoms, 120 k-points, 960-point k-mesh for the density of states): 32 s on 4 vCPUs (AMD EPYC).", "r²SCAN+SOC single point with density of states (6 atoms, 120 k-points, 960-point k-mesh for the density of states): 30 s on 16 vCPUs (AMD EPYC).", "Together these used 43 vCPU-minutes."]}}